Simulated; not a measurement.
{"material": "In₀.₃₁₂₅Al₀.₆₈₇₅N/Al₀.₂₅Ga₀.₇₅N on GaN(0001)", "family": "junctions of wurtzite nitrides and oxides", "design": {"substrate": "GaN", "face": "0001", "first": "In0.3125Al0.6875N", "second": "Al0.25Ga0.75N"}, "junction": "In₀.₃₁₂₅Al₀.₆₈₇₅N/Al₀.₂₅Ga₀.₇₅N on GaN(0001)", "substrate": "GaN", "face": "0001", "method": "VASP 6.6.1, with our DFT code for larger cells. Each layer is strained to the substrate's lattice and relaxed in r²SCAN+rVV10. Its band edges are HSE06's, plus the shift that spin–orbit coupling gives the valence edge in r²SCAN. A superlattice of the two, relaxed in r²SCAN, lines them up. An alloy's conduction edge is the centre of its lowest unfolded valley. For the first layer, our DFT code then relaxed the small cell and several random ones of 256 atoms in r²SCAN+rVV10, under the same strain, and calculated their levels in HSE06. The random cells' mean edges take the place of the small cell's. They are lined up with that cell by the mean potential at their atoms. The two programs' energies are matched at the small cell's highest filled and lowest empty levels, and our DFT code's unfolded weights are scaled to match VASP's in the small cell. The superlattice, the spin–orbit shift and the structures that are shown are the small cell's.", "check_against_measurements": {"summary": "Against ten measured wurtzite junctions, all with GaN or ZnO as one side, changes in the barrier for holes were worse than predicting none. That comes from ScAlN on GaN, which missed a second-hand value (Jin et al., 2020, as quoted by Lonergan et al., 2026) by 0.79 eV. Our DFT code gives the same barrier within 0.01, and the cause is unchecked. Scandium was left out of these rules after that was seen. The other nine missed by 0.07 on average, where their measured barriers average only 0.11 and none is over 0.25, so they miss the bar too. Of four barriers for electrons, two came out at about half the measured value, and one at over twice it. Larger barriers are unchecked, and the gaps weren't scored.", "properties": {"barrier for electrons": {"bar": "missed, with only four measured junctions against the six needed, which were 0.18 eV off on barriers that average 0.33", "least_change_taken_as_resolved": "0.35 eV"}, "barrier for holes": {"bar": "missed, with an error in a change of 0.25 eV, or 0.09 without one junction with scandium, where predicting no change has 0.17 and the bar is half of that", "least_change_taken_as_resolved": "0.35 eV"}}, "failed": {"barrier for holes, counting one junction with scandium, which was then left out of the family": "an error in a change of 0.25 eV, against a bar of 0.09 and 0.17 for predicting no change"}}, "limits": "The atoms are at rest and the interfaces abrupt. Each layer is taken as coherent and uniform, whether or not it could be grown so. This method's gaps are mostly too small, by up to about 0.3 eV in cubic III–V compounds, 0.5 in cubic II–VI ones and 0.9 in ZnO, so it can close a narrow gap that is really open. On this polar face the layers' polarisation gives them fields. The barriers are the steps at the interfaces, without those. In the first layer, the small cell lines indium up in a chain, which tends to lift and split its top valence levels. That is why the edges are from larger cells. The splitting and the structures that are shown, the superlattice's too, have the chain, and aren't the random alloy's. The random cells' standard errors are only from the scatter between them, and their edges aren't known to have converged with their size. In the first layer, the highest level of some random cells is a tail state with little of Γ's weight, and their band itself lies lower. The alloy of the second layer has only its small cell. An alloy's small cell can split its top valence bands without any strain, which lifts its valence edge. The small cell also mixes the valleys, so the conduction edge can lie 0.3 eV or more above the cell's lowest level, and is then uncertain by about 0.1. The line-up is the mean over two cuts of the alloy's cell, of which the first is shown. The check against measurements was made without the larger cells, so it doesn't test that step.", "definition": "A barrier is the step in energy that a carrier meets in passing from the first layer into the second, as the mean of the superlattice's two interfaces. For electrons it is the second layer's conduction edge less the first's, and for holes the first layer's valence edge less the second's.", "barriers_eV": {"HSE06": {"electrons": 0.484, "holes": -0.002}, "HSE06 with spin–orbit coupling": {"electrons": 0.484, "holes": -0.006}}, "alignment_as_calculated": "of type II, with electrons in the first layer and holes in the second, whose edges lie 3.20 eV apart, though its smaller barrier is near enough to zero for the method's error to change the type", "fields_along_0001_in_the_superlattices_layers_MV_per_cm": [-1.5, 2.0], "first_layer": {"material": "In0.3125Al0.6875N", "cell": "one special quasirandom structure of 32 atoms, and 12 random cells of 256 for its edges", "unstrained_a_by_Vegards_law_A": 3.24, "mean_strain_in_plane_percent": -1.79, "strain_along_growth_axis_percent": 1.56, "mean_tensile_stress_in_plane_GPa": -6.6, "mean_bond_lengths_A": {"Al–N": 1.904, "In–N": 2.098}, "band_gap_eV": {"HSE06": 3.202, "HSE06 with spin–orbit coupling": 3.204}, "standard_errors_of_the_random_cells_mean_eV": {"valence_edge": 0.03, "conduction_edge": 0.014, "gap": 0.041}, "small_cells_HSE06_valleys_above_its_own_conduction_edge_eV": {"Γ": [0.0], "U": [1.99, 1.97, 1.98], "K": [2.48], "M": [2.93, 2.83, 2.87]}, "small_cells_r2SCAN_splitting_of_top_two_valence_bands_by_strain_and_its_low_symmetry_eV": 0.048, "small_cells_own_highest_level_above_the_valence_edge_eV": 0.285, "structure_before_relaxing": {"cell_A": [[6.364, 0.0, 0.0], [-3.182, 5.511, 0.0], [0.0, 0.0, 10.517]], "symbols": ["In", "N", "Al", "N", "In", "N", "Al", "N", "In", "N", "Al", "N", "Al", "N", "Al", "N", "Al", "N", "In", "N", "Al", "N", "Al", "N", "In", "N", "Al", "N", "Al", "N", "Al", "N"], "positions_A": [[0.0, 1.837, 1.315], [0.0, 1.837, 3.287], [1.591, 0.919, 3.944], [1.591, 0.919, 0.657], [0.0, 1.837, 6.573], [0.0, 1.837, 8.545], [1.591, 0.919, 9.203], [1.591, 0.919, 5.916], [-1.591, 4.593, 1.315], [-1.591, 4.593, 3.287], [0.0, 3.674, 3.944], [0.0, 3.674, 0.657], [-1.591, 4.593, 6.573], [-1.591, 4.593, 8.545], [0.0, 3.674, 9.203], [0.0, 3.674, 5.916], [3.182, 1.837, 1.315], [3.182, 1.837, 3.287], [4.773, 0.919, 3.944], [4.773, 0.919, 0.657], [3.182, 1.837, 6.573], [3.182, 1.837, 8.545], [4.773, 0.919, 9.203], [4.773, 0.919, 5.916], [1.591, 4.593, 1.315], [1.591, 4.593, 3.287], [3.182, 3.674, 3.944], [3.182, 3.674, 0.657], [1.591, 4.593, 6.573], [1.591, 4.593, 8.545], [3.182, 3.674, 9.203], [3.182, 3.674, 5.916]]}, "structure_after_relaxing": {"cell_A": [[6.364, 0.0, 0.0], [-3.182, 5.511, 0.0], [0.0, 0.0, 10.566]], "symbols": ["In", "N", "Al", "N", "In", "N", "Al", "N", "In", "N", "Al", "N", "Al", "N", "Al", "N", "Al", "N", "In", "N", "Al", "N", "Al", "N", "In", "N", "Al", "N", "Al", "N", "Al", "N"], "positions_A": [[0.009, 1.85, 1.301], [0.125, 1.922, 3.47], [1.629, 0.939, 4.003], [1.72, 0.966, 0.509], [0.05, 1.833, 6.659], [-0.001, 1.821, 8.774], [1.614, 0.907, 9.206], [1.754, 0.856, 5.891], [-1.614, 4.586, 1.371], [-1.599, 4.587, 3.526], [0.012, 3.693, 4.078], [-0.025, 3.708, 0.419], [-1.575, 4.604, 6.581], [-1.602, 4.602, 8.51], [-0.013, 3.692, 9.158], [0.016, 3.816, 5.956], [3.161, 1.853, 1.224], [3.048, 1.931, 3.179], [4.719, 0.939, 4.03], [4.633, 0.986, 0.528], [3.177, 1.831, 6.654], [3.162, 1.834, 8.541], [4.733, 0.914, 9.197], [4.655, 0.846, 6.135], [1.605, 4.571, 1.31], [1.595, 4.445, 3.44], [3.168, 3.646, 4.045], [3.195, 3.531, 0.451], [1.594, 4.579, 6.652], [1.594, 4.582, 8.562], [3.185, 3.658, 9.139], [3.186, 3.655, 5.988]]}}, "second_layer": {"material": "Al0.25Ga0.75N", "cell": "one special quasirandom structure of 32 atoms", "unstrained_a_by_Vegards_law_A": 3.162, "mean_strain_in_plane_percent": 0.63, "strain_along_growth_axis_percent": -0.18, "mean_tensile_stress_in_plane_GPa": 3.1, "mean_bond_lengths_A": {"Al–N": 1.901, "Ga–N": 1.952}, "band_gap_eV": {"HSE06": 3.684, "HSE06 with spin–orbit coupling": 3.683}, "HSE06_valleys_above_conduction_edge_eV": {"Γ": [0.0], "U": [1.89, 1.89, 1.88], "K": [2.65], "M": [2.69, 2.66, 2.66]}, "r2SCAN_splitting_of_top_two_valence_bands_by_strain_and_the_cells_low_symmetry_eV": 0.035, "structure_before_relaxing": {"cell_A": [[6.364, 0.0, 0.0], [-3.182, 5.511, 0.0], [0.0, 0.0, 10.217]], "symbols": ["Al", "N", "Ga", "N", "Ga", "N", "Ga", "N", "Ga", "N", "Al", "N", "Ga", "N", "Ga", "N", "Ga", "N", "Ga", "N", "Al", "N", "Ga", "N", "Ga", "N", "Ga", "N", "Al", "N", "Ga", "N"], "positions_A": [[0.0, 1.837, 1.277], [0.0, 1.837, 3.193], [1.591, 0.919, 3.831], [1.591, 0.919, 0.639], [0.0, 1.837, 6.386], [0.0, 1.837, 8.302], [1.591, 0.919, 8.94], [1.591, 0.919, 5.747], [-1.591, 4.593, 1.277], [-1.591, 4.593, 3.193], [0.0, 3.674, 3.831], [0.0, 3.674, 0.639], [-1.591, 4.593, 6.386], [-1.591, 4.593, 8.302], [0.0, 3.674, 8.94], [0.0, 3.674, 5.747], [3.182, 1.837, 1.277], [3.182, 1.837, 3.193], [4.773, 0.919, 3.831], [4.773, 0.919, 0.639], [3.182, 1.837, 6.386], [3.182, 1.837, 8.302], [4.773, 0.919, 8.94], [4.773, 0.919, 5.747], [1.591, 4.593, 1.277], [1.591, 4.593, 3.193], [3.182, 3.674, 3.831], [3.182, 3.674, 0.639], [1.591, 4.593, 6.386], [1.591, 4.593, 8.302], [3.182, 3.674, 8.94], [3.182, 3.674, 5.747]]}, "structure_after_relaxing": {"cell_A": [[6.364, 0.0, 0.0], [-3.182, 5.511, 0.0], [0.0, 0.0, 10.238]], "symbols": ["Al", "N", "Ga", "N", "Ga", "N", "Ga", "N", "Ga", "N", "Al", "N", "Ga", "N", "Ga", "N", "Ga", "N", "Ga", "N", "Al", "N", "Ga", "N", "Ga", "N", "Ga", "N", "Al", "N", "Ga", "N"], "positions_A": [[-0.002, 1.839, 1.278], [-0.004, 1.877, 3.183], [1.586, 0.923, 3.83], [1.555, 0.938, 0.673], [0.0, 1.843, 6.38], [-0.0, 1.839, 8.323], [1.593, 0.923, 8.95], [1.625, 0.94, 5.781], [-1.59, 4.59, 1.278], [-1.56, 4.571, 3.239], [0.001, 3.669, 3.828], [0.002, 3.634, 0.667], [-1.582, 4.59, 6.378], [-1.586, 4.593, 8.329], [0.007, 3.675, 8.951], [0.037, 3.692, 5.725], [3.183, 1.837, 1.269], [3.184, 1.839, 3.212], [4.776, 0.92, 3.839], [4.809, 0.936, 0.664], [3.184, 1.836, 6.385], [3.182, 1.833, 8.281], [4.771, 0.915, 8.94], [4.74, 0.9, 5.8], [1.589, 4.593, 1.28], [1.558, 4.574, 3.233], [3.179, 3.674, 3.85], [3.179, 3.676, 0.641], [1.586, 4.591, 6.372], [1.585, 4.593, 8.271], [3.175, 3.673, 8.927], [3.148, 3.654, 5.81]]}}, "superlattice_before_relaxing": {"cell_A": [[6.364, 0.0, 0.0], [-3.182, 5.511, 0.0], [0.0, 0.0, 31.206]], "symbols": ["In", "N", "Al", "N", "In", "N", "Al", "N", "In", "N", "Al", "N", "Al", "N", "Al", "N", "Al", "N", "In", "N", "Al", "N", "Al", "N", "In", "N", "Al", "N", "Al", "N", "Al", "N", "In", "N", "Al", "N", "In", "N", "Al", "N", "Al", "N", "In", "N", "In", "N", "Al", "N", "Al", "N", "Ga", "N", "Ga", "N", "Ga", "N", "Ga", "N", "Al", "N", "Ga", "N", "Ga", "N", "Ga", "N", "Ga", "N", "Al", "N", "Ga", "N", "Ga", "N", "Ga", "N", "Al", "N", "Ga", "N", "Al", "N", "Ga", "N", "Ga", "N", "Al", "N", "Ga", "N", "Ga", "N", "Ga", "N", "Ga", "N"], "positions_A": [[0.009, 1.85, 1.301], [0.125, 1.922, 3.47], [1.629, 0.939, 4.003], [1.72, 0.966, 0.509], [0.05, 1.833, 6.659], [-0.001, 1.821, 8.774], [1.614, 0.907, 9.206], [1.754, 0.856, 5.891], [-1.614, 4.586, 1.371], [-1.599, 4.587, 3.526], [0.012, 3.693, 4.078], [-0.025, 3.708, 0.419], [-1.575, 4.604, 6.581], [-1.602, 4.602, 8.51], [-0.013, 3.692, 9.158], [0.016, 3.816, 5.956], [3.161, 1.853, 1.224], [3.048, 1.931, 3.179], [4.719, 0.939, 4.03], [4.633, 0.986, 0.528], [3.177, 1.831, 6.654], [3.162, 1.834, 8.541], [4.733, 0.914, 9.197], [4.655, 0.846, 6.135], [1.605, 4.571, 1.31], [1.595, 4.445, 3.44], [3.168, 3.646, 4.045], [3.195, 3.531, 0.451], [1.594, 4.579, 6.652], [1.594, 4.582, 8.562], [3.185, 3.658, 9.139], [3.186, 3.655, 5.988], [0.009, 1.85, 11.867], [0.125, 1.922, 14.036], [1.629, 0.939, 14.569], [1.72, 0.966, 11.075], [-1.614, 4.586, 11.937], [-1.599, 4.587, 14.092], [0.012, 3.693, 14.644], [-0.025, 3.708, 10.985], [3.161, 1.853, 11.79], [3.048, 1.931, 13.745], [4.719, 0.939, 14.596], [4.633, 0.986, 11.094], [1.605, 4.571, 11.876], [1.595, 4.445, 14.006], [3.168, 3.646, 14.611], [3.195, 3.531, 11.017], [-0.002, 1.839, 17.126], [-0.004, 1.877, 19.032], [1.586, 0.923, 19.679], [1.555, 0.938, 16.521], [0.0, 1.843, 22.228], [-0.0, 1.839, 24.171], [1.593, 0.923, 24.799], [1.625, 0.94, 21.629], [-1.59, 4.59, 17.127], [-1.56, 4.571, 19.088], [0.001, 3.669, 19.677], [0.002, 3.634, 16.516], [-1.582, 4.59, 22.227], [-1.586, 4.593, 24.177], [0.007, 3.675, 24.8], [0.037, 3.692, 21.574], [3.183, 1.837, 17.118], [3.184, 1.839, 19.061], [4.776, 0.92, 19.688], [4.809, 0.936, 16.513], [3.184, 1.836, 22.233], [3.182, 1.833, 24.13], [4.771, 0.915, 24.789], [4.74, 0.9, 21.649], [1.589, 4.593, 17.129], [1.558, 4.574, 19.082], [3.179, 3.674, 19.699], [3.179, 3.676, 16.49], [1.586, 4.591, 22.221], [1.585, 4.593, 24.119], [3.175, 3.673, 24.776], [3.148, 3.654, 21.659], [-0.002, 1.839, 27.364], [-0.004, 1.877, 29.27], [1.586, 0.923, 29.916], [1.555, 0.938, 26.759], [-1.59, 4.59, 27.365], [-1.56, 4.571, 29.325], [0.001, 3.669, 29.915], [0.002, 3.634, 26.753], [3.183, 1.837, 27.356], [3.184, 1.839, 29.299], [4.776, 0.92, 29.926], [4.809, 0.936, 26.75], [1.589, 4.593, 27.367], [1.558, 4.574, 29.32], [3.179, 3.674, 29.937], [3.179, 3.676, 26.728]]}, "superlattice_after_relaxing": {"cell_A": [[6.364, 0.0, 0.0], [-3.182, 5.511, 0.0], [0.0, 0.0, 31.206]], "symbols": ["In", "N", "Al", "N", "In", "N", "Al", "N", "In", "N", "Al", "N", "Al", "N", "Al", "N", "Al", "N", "In", "N", "Al", "N", "Al", "N", "In", "N", "Al", "N", "Al", "N", "Al", "N", "In", "N", "Al", "N", "In", "N", "Al", "N", "Al", "N", "In", "N", "In", "N", "Al", "N", "Al", "N", "Ga", "N", "Ga", "N", "Ga", "N", "Ga", "N", "Al", "N", "Ga", "N", "Ga", "N", "Ga", "N", "Ga", "N", "Al", "N", "Ga", "N", "Ga", "N", "Ga", "N", "Al", "N", "Ga", "N", "Al", "N", "Ga", "N", "Ga", "N", "Al", "N", "Ga", "N", "Ga", "N", "Ga", "N", "Ga", "N"], "positions_A": [[0.015, 1.851, 1.407], [0.122, 1.915, 3.556], [1.628, 0.925, 4.056], [1.71, 0.978, 0.594], [0.048, 1.828, 6.678], [-0.006, 1.82, 8.789], [1.613, 0.907, 9.208], [1.754, 0.849, 5.935], [-1.589, 4.58, 1.408], [-1.598, 4.578, 3.57], [0.006, 3.691, 4.134], [-0.019, 3.664, 0.44], [-1.58, 4.599, 6.612], [-1.609, 4.601, 8.529], [-0.017, 3.694, 9.157], [0.012, 3.816, 6.003], [3.158, 1.848, 1.306], [3.04, 1.919, 3.245], [4.711, 0.925, 4.074], [4.647, 0.996, 0.64], [3.175, 1.83, 6.679], [3.157, 1.838, 8.558], [4.726, 0.913, 9.199], [4.651, 0.842, 6.174], [1.583, 4.563, 1.359], [1.586, 4.433, 3.49], [3.164, 3.641, 4.083], [3.192, 3.527, 0.584], [1.594, 4.576, 6.68], [1.593, 4.581, 8.581], [3.181, 3.658, 9.155], [3.183, 3.652, 6.018], [0.003, 1.851, 11.816], [0.12, 1.926, 13.959], [1.598, 0.959, 14.549], [1.723, 0.968, 11.067], [-1.612, 4.596, 11.929], [-1.593, 4.602, 14.082], [0.006, 3.67, 14.609], [-0.03, 3.719, 10.976], [3.155, 1.853, 11.787], [3.041, 1.928, 13.739], [4.734, 0.957, 14.569], [4.62, 0.986, 11.087], [1.596, 4.577, 11.867], [1.58, 4.457, 13.997], [3.165, 3.655, 14.551], [3.192, 3.535, 11.031], [0.026, 1.849, 17.153], [0.02, 1.884, 19.043], [1.593, 0.919, 19.689], [1.571, 0.953, 16.461], [0.002, 1.847, 22.209], [0.001, 1.844, 24.142], [1.595, 0.926, 24.764], [1.629, 0.939, 21.624], [-1.588, 4.596, 17.098], [-1.554, 4.576, 19.062], [0.007, 3.674, 19.674], [0.005, 3.631, 16.493], [-1.577, 4.591, 22.22], [-1.582, 4.594, 24.156], [0.011, 3.676, 24.776], [0.037, 3.697, 21.559], [3.172, 1.846, 17.164], [3.181, 1.847, 19.085], [4.788, 0.922, 19.671], [4.814, 0.94, 16.679], [3.19, 1.837, 22.215], [3.185, 1.835, 24.1], [4.774, 0.916, 24.754], [4.745, 0.902, 21.627], [1.599, 4.568, 17.147], [1.568, 4.565, 19.088], [3.19, 3.681, 19.706], [3.186, 3.656, 16.444], [1.588, 4.595, 22.202], [1.586, 4.595, 24.089], [3.175, 3.675, 24.743], [3.154, 3.658, 21.651], [-0.002, 1.834, 27.32], [-0.006, 1.862, 29.216], [1.594, 0.924, 29.865], [1.554, 0.941, 26.709], [-1.595, 4.597, 27.313], [-1.569, 4.579, 29.258], [-0.008, 3.666, 29.816], [0.005, 3.635, 26.723], [3.184, 1.835, 27.3], [3.182, 1.832, 29.226], [4.762, 0.933, 29.89], [4.81, 0.937, 26.703], [1.594, 4.6, 27.331], [1.564, 4.583, 29.28], [3.186, 3.658, 29.867], [3.176, 3.677, 26.684]]}, "run_times": ["r²SCAN+rVV10 relaxation of the 32-atom cell in our DFT code (32 atoms): 37 s on 16 vCPUs (Intel Xeon).", "HSE06 levels of the 32-atom cell in our DFT code (32 atoms): 17 s on 16 vCPUs (AMD EPYC).", "r²SCAN+rVV10 relaxation of a random cell of 256 atoms in our DFT code, 12 runs (256 atoms): 102 to 631 s each on 32 vCPUs (AMD EPYC, Intel Xeon).", "HSE06 levels of a random cell of 256 atoms in our DFT code, 6 runs (256 atoms): 110 to 306 s each on 32 vCPUs (AMD EPYC, Intel Xeon).", "HSE06 levels of a random cell of 256 atoms in our DFT code, 6 runs (256 atoms): 15 to 17 s each on one H100."]}